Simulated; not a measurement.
{"material": "FeNi₃ on diamond(001)", "family": "contacts to diamond", "design": {"semiconductor": "diamond", "face": "(001)", "contact": "FeNi3", "termination": null}, "name": "FeNi₃ on diamond(001)", "semiconductor": "diamond", "semiconductor_face": "(001)", "contact": "FeNi3", "contact_structure": "relaxed from COD 9013941", "contact_space_group": "Pm-3m", "spin": "parallel moments", "terminating_element": null, "segregated_element": null, "method": "Periodic cells of alternating semiconductor and contact, each with two interfaces and its own orientation of the contact, which takes the strain. The learned potential PET-MAD chose each cell's endings and arrangement. Our DFT code then relaxed all but the semiconductor's middle in r²SCAN (PAW, 480 eV). A barrier joins r²SCAN's Fermi level to the bulk's HSE06 band edges through the electrostatic potential in that middle, with spin–orbit coupling in the valence edge. It and the interface energy are means of the cell's two interfaces. The interface energy is against the bulk semiconductor and the strained contact, whose strain energy is the learned potential's, at the chemical potentials given, which are in the middle of any range that is left free, and against the pure element for any added atoms. That with no reservoir has each cell at the potentials that favour it least, of those that the two crystals allow. A relaxation has settled once its forces are under 0.12 eV/Å and the next step promises under 0.03 eV, or once they are under 0.35 eV/Å and two steps have gained under 0.03 eV.", "check_against_measurements": {"summary": "This method failed its comparison with measurements on such contacts. Against published hole barriers of 38 contacts on bare or terminated diamond, it was 0.62 eV off (root mean square), and 0.31 eV too high on average. The difference between two contacts or terminations was 0.66 eV off, which ties with the 0.67 eV of predicting none. Compounds and interface energies are unchecked. That comparison came before terminated faces were made to keep their order, and a rerun of most of those cases was no better. The calculated gap is 5.30 eV, against a measured 5.47 (as quoted by Baumann and Nemanich, Journal of Applied Physics 83, 2072, 1998). So these values are this method's, and aren't known to be a real contact's.", "properties": {}}, "notes": ["with one cell, the barrier is that of the arrangement found, and another search could give a different one", "every interface is clean and at 0 K; the search lets the outer 3 to 4 Å of each crystal mix, which for a reactive metal can take up most or all of the contact, as that may be only 11 Å thick", "the search is short and can miss the lowest arrangement, and the barriers have no image lowering or band bending", "the k-mesh is shifted to leave out the zone's centre, so states at a band's very edge aren't sampled; a negative barrier means that the Fermi level lies in the band, and its size is rough", "VASP supplied the band edges' small steps from the k-mesh to the true extrema, and the spin–orbit shift", "the learned potential has no spin; in r²SCAN the moments were set parallel and no other order was tried, though the real crystal may be antiferromagnetic or nonmagnetic"], "electron_barrier_eV": 4.47, "hole_barrier_eV": 0.83, "hse06_band_gap_eV": 5.3, "interface_energy_J_per_m2": 3.54, "interface_energy_with_no_reservoir_J_per_m2": 3.65, "values_are": "means over the cells", "cells_without_a_result": 0, "barrier_standard_error_eV": 0.14, "barrier_standard_error_is": "from the 0.14 eV by which such a contact's cells usually scatter", "chemical_potentials_against_the_elements_eV": {"C": 0.0, "Fe": -0.26, "Ni": -0.09}, "cells": [{"contact_face": "(100)", "contact_strains_percent": [1.3, 1.3], "area_angstrom2": 25.4, "formula": "C80Fe10Ni26", "electron_barrier_eV": 4.47, "hole_barrier_eV": 0.83, "interface_energy_J_per_m2": 3.54, "k_mesh": [6, 6, 1], "largest_force_eV_per_angstrom": 0.332, "relaxation_settled": true, "thickest_mixed_layer_angstrom": 0.0, "contact_atoms": 36, "contact_atoms_over_3.6_angstrom_from_the_semiconductors": 20, "structure_from_the_learned_potential": {"lattice_angstrom": [[5.035, 0.0, 0.0], [0.0, 5.035, 0.0], [2.519, -1.274, 33.045]], "species": ["Ni", "Ni", "Ni", "Ni", "Fe", "Fe", "Ni", "Ni", "C", "C", "C", "C", "C", "C", "C", "C", "C", "C", "C", "C", "C", "C", "C", "C", "C", "C", "C", "C", "C", "C", "C", "C", "C", "C", "C", "C", "C", "C", "C", "C", "C", "C", "C", "C", "C", "C", "C", "C", "C", "C", "C", "C", "C", "C", "C", "C", "C", "C", "C", "C", "C", "C", "C", "C", "C", "C", "C", "C", "C", "C", "C", "C", "C", "C", "C", "C", "C", "C", "C", "C", "C", "C", "C", "C", "C", "C", "C", "C", "Ni", "Ni", "Fe", "Fe", "Ni", "Ni", "Ni", "Ni", "Ni", "Ni", "Fe", "Fe", "Ni", "Ni", "Ni", "Ni", "Ni", "Ni", "Fe", "Fe", "Ni", "Ni", "Ni", "Ni", "Ni", "Ni", "Fe", "Fe"], "cartesian_positions_angstrom": [[5.035, 0.003, -11.117], [2.517, 2.52, -11.117], [5.034, 2.52, -11.118], [2.516, 0.003, -11.118], [3.776, 1.262, -9.428], [1.258, 3.781, -9.428], [3.776, 3.778, -9.398], [1.258, 1.262, -9.398], [3.779, 2.491, -7.989], [3.773, 0.031, -7.991], [1.263, 5.011, -7.99], [1.256, 2.549, -7.989], [2.519, 0.005, -7.133], [2.519, 2.52, -7.138], [-0.001, -0.001, -7.14], [5.034, 2.524, -7.135], [-0.002, 3.778, -6.224], [2.519, 3.779, -6.232], [2.517, 1.261, -6.228], [-0.0, 1.261, -6.236], [3.778, 1.256, -5.346], [3.775, 3.779, -5.348], [1.263, 3.78, -5.341], [1.255, 1.262, -5.347], [3.777, -0.001, -4.452], [3.778, 2.518, -4.452], [1.262, 0.004, -4.453], [1.255, 2.521, -4.452], [2.518, 2.518, -3.561], [2.518, 0.0, -3.561], [0.0, 2.518, -3.561], [0.0, 0.0, -3.561], [2.518, 3.777, -2.67], [2.518, 1.259, -2.67], [0.0, 3.777, -2.67], [0.0, 1.259, -2.67], [3.777, 1.259, -1.78], [3.777, 3.777, -1.78], [1.259, 1.259, -1.78], [1.259, 3.777, -1.78], [3.777, 2.518, -0.89], [3.777, 5.036, -0.89], [1.259, 2.518, -0.89], [1.259, 5.036, -0.89], [0.0, 0.0, 0.0], [0.0, 2.518, 0.0], [2.518, 0.0, 0.0], [2.518, 2.518, 0.0], [0.0, 1.259, 0.89], [0.0, 3.777, 0.89], [2.518, 1.259, 0.89], [2.518, 3.777, 0.89], [1.259, 3.777, 1.78], [1.259, 1.259, 1.78], [3.777, 3.777, 1.78], [3.777, 1.259, 1.78], [1.259, 0.0, 2.67], [1.259, 2.518, 2.67], [3.777, 0.0, 2.67], [3.777, 2.518, 2.67], [2.518, 2.518, 3.561], [2.518, 0.0, 3.561], [5.036, 2.518, 3.561], [5.036, 0.0, 3.561], [0.005, 1.259, 4.451], [2.519, 3.774, 4.454], [2.522, 1.26, 4.454], [0.008, 3.781, 4.453], [3.78, 3.775, 5.338], [3.785, 1.257, 5.341], [1.263, 3.771, 5.349], [1.259, 1.257, 5.339], [3.776, 5.031, 6.233], [3.777, 2.518, 6.231], [1.268, 5.035, 6.229], [1.264, 2.513, 6.235], [5.039, 5.03, 7.111], [2.52, 5.027, 7.121], [2.52, 2.503, 7.12], [0.005, 2.509, 7.113], [5.038, 3.768, 8.019], [2.526, 1.251, 8.031], [2.517, 3.768, 8.028], [-0.001, 1.252, 8.024], [3.78, 1.28, 8.885], [1.256, 3.797, 8.881], [3.783, 3.741, 8.879], [1.262, 1.222, 8.877], [1.26, 2.509, 10.287], [3.778, 5.026, 10.288], [3.778, 2.512, 10.321], [1.26, -0.007, 10.32], [2.517, 1.248, 12.007], [5.035, 3.766, 12.007], [2.518, 3.766, 12.007], [5.036, 1.248, 12.007], [3.776, 5.024, 13.659], [1.258, 2.507, 13.659], [1.259, 5.025, 13.644], [3.776, 2.508, 13.644], [2.517, 1.248, 15.31], [5.035, 3.766, 15.31], [2.518, 3.765, 15.31], [5.035, 1.248, 15.31], [3.776, 5.025, 16.968], [1.258, 2.507, 16.968], [1.258, 5.026, 16.97], [3.776, 2.508, 16.97], [2.517, 1.248, 18.626], [5.035, 3.766, 18.626], [2.518, 3.766, 18.626], [5.036, 1.248, 18.626], [3.776, 5.025, 20.276], [1.259, 2.507, 20.276], [1.259, 5.025, 20.295], [3.776, 2.508, 20.295]]}, "structure_relaxed_in_r2scan": {"lattice_angstrom": [[5.035, 0.0, 0.0], [0.0, 5.035, 0.0], [2.516, -1.261, 33.651]], "species": ["Ni", "Ni", "Ni", "Ni", "Fe", "Fe", "Ni", "Ni", "C", "C", "C", "C", "C", "C", "C", "C", "C", "C", "C", "C", "C", "C", "C", "C", "C", "C", "C", "C", "C", "C", "C", "C", "C", "C", "C", "C", "C", "C", "C", "C", "C", "C", "C", "C", "C", "C", "C", "C", "C", "C", "C", "C", "C", "C", "C", "C", "C", "C", "C", "C", "C", "C", "C", "C", "C", "C", "C", "C", "C", "C", "C", "C", "C", "C", "C", "C", "C", "C", "C", "C", "C", "C", "C", "C", "C", "C", "C", "C", "Ni", "Ni", "Fe", "Fe", "Ni", "Ni", "Ni", "Ni", "Ni", "Ni", "Fe", "Fe", "Ni", "Ni", "Ni", "Ni", "Ni", "Ni", "Fe", "Fe", "Ni", "Ni", "Ni", "Ni", "Ni", "Ni", "Fe", "Fe"], "cartesian_positions_angstrom": [[5.04, 0.002, -11.24], [2.522, 2.519, -11.24], [5.04, 2.519, -11.24], [2.522, 0.001, -11.24], [3.781, 1.261, -9.476], [1.264, 3.779, -9.477], [3.782, 3.778, -9.484], [1.263, 1.26, -9.484], [3.781, 2.527, -7.984], [3.781, -0.006, -7.985], [1.264, 5.045, -7.985], [1.264, 2.511, -7.985], [2.522, 0.007, -7.14], [2.522, 2.515, -7.14], [0.005, 0.003, -7.14], [5.04, 2.518, -7.139], [0.003, 3.779, -6.228], [2.519, 3.778, -6.234], [2.521, 1.261, -6.22], [0.0, 1.26, -6.225], [3.78, 1.261, -5.338], [3.776, 3.779, -5.347], [1.263, 3.776, -5.349], [1.259, 1.259, -5.338], [3.777, 0.0, -4.45], [3.776, 2.522, -4.45], [1.259, -0.006, -4.45], [1.259, 2.523, -4.45], [2.518, 2.518, -3.561], [2.518, 0.0, -3.561], [0.0, 2.518, -3.561], [0.0, 0.0, -3.561], [2.518, 3.777, -2.67], [2.518, 1.259, -2.67], [0.0, 3.777, -2.67], [0.0, 1.259, -2.67], [3.777, 1.259, -1.78], [3.777, 3.777, -1.78], [1.259, 1.259, -1.78], [1.259, 3.777, -1.78], [3.777, 2.518, -0.89], [3.777, 5.036, -0.89], [1.259, 2.518, -0.89], [1.259, 5.036, -0.89], [0.0, 0.0, 0.0], [0.0, 2.518, 0.0], [2.518, 0.0, 0.0], [2.518, 2.518, 0.0], [0.0, 1.259, 0.89], [0.0, 3.777, 0.89], [2.518, 1.259, 0.89], [2.518, 3.777, 0.89], [1.259, 3.777, 1.78], [1.259, 1.259, 1.78], [3.777, 3.777, 1.78], [3.777, 1.259, 1.78], [1.259, 0.0, 2.67], [1.259, 2.518, 2.67], [3.777, 0.0, 2.67], [3.777, 2.518, 2.67], [2.518, 2.518, 3.561], [2.518, 0.0, 3.561], [5.036, 2.518, 3.561], [5.036, 0.0, 3.561], [-0.002, 1.26, 4.452], [2.514, 3.777, 4.451], [2.52, 1.259, 4.451], [0.002, 3.776, 4.453], [3.775, 3.774, 5.337], [3.776, 1.257, 5.344], [1.26, 3.781, 5.344], [1.259, 1.25, 5.338], [3.776, 5.031, 6.236], [3.781, 2.518, 6.232], [1.26, 5.035, 6.242], [1.257, 2.514, 6.227], [5.035, 5.036, 7.121], [2.518, 5.036, 7.123], [2.518, 2.519, 7.109], [0.002, 2.516, 7.118], [5.036, 3.776, 8.032], [2.518, 1.265, 8.031], [2.519, 3.773, 8.031], [0.001, 1.259, 8.034], [3.777, 1.251, 8.877], [1.26, 3.769, 8.877], [3.777, 3.784, 8.878], [1.261, 1.266, 8.878], [1.26, 2.518, 10.373], [3.777, 5.036, 10.373], [3.778, 2.519, 10.366], [1.26, 0.001, 10.366], [2.519, 1.259, 12.119], [5.037, 3.777, 12.119], [2.52, 3.777, 12.119], [5.037, 1.259, 12.118], [3.778, 5.036, 13.818], [1.261, 2.518, 13.818], [1.261, 5.036, 13.808], [3.779, 2.518, 13.808], [2.52, 1.259, 15.536], [5.038, 3.777, 15.536], [2.52, 3.776, 15.536], [5.038, 1.259, 15.536], [3.779, 5.035, 17.26], [1.261, 2.518, 17.26], [1.261, 5.035, 17.261], [3.779, 2.518, 17.261], [2.52, 1.258, 18.982], [5.038, 3.776, 18.982], [2.52, 3.776, 18.982], [5.038, 1.258, 18.982], [3.779, 5.035, 20.705], [1.262, 2.517, 20.705], [1.261, 5.035, 20.719], [3.779, 2.517, 20.719]]}}], "notes_on_the_results": {"notes": ["the search could add or remove atoms at the chemical potentials given, as if from a reservoir, and the interface energy includes what that gained; had the two crystals been their only source, with pure elements left over, the same cells would give 3.65 J/m², or less if those elements reacted in turn"]}, "run_times": ["structure search with the learned potential PET-MAD (116 atoms): 622 s on 16 vCPUs (Intel Xeon).", "r²SCAN relaxation in our DFT code (116 atoms): 412 s on 16 vCPUs (AMD EPYC).", "r²SCAN single point in our DFT code (116 atoms): 1,385 s on 16 vCPUs (AMD EPYC)."]}